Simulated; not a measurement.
{"formula": "La2InBi4", "space_group": "P-4m2", "property": "electric field gradients and quadrupole couplings", "method": {"name": "r²SCAN+rVV10", "program": "dft", "known_error": "In our tests on 74 crystals, 83 quadrupole couplings of various elements lay typically 10% from the measured ones, and within 25% four times in five, though small ones can be far off."}, "notes": ["The gradients are for atoms at rest. Vzz is the tensor's principal value of largest size. A coupling is the size of eQVzz/h, for the isotope's tabulated quadrupole moment Q (Stone, IAEA, INDC(NDS)-0833, 2021, and for Bi arXiv:2503.19488). A site's number counts its element's sites in the structure's order. The gradients are calculated with harder PAW data than usual, which can change the gradients at elements other than Bi by about a tenth.", "Spin–orbit coupling is left out, which can move the gradients at and beside In and Bi. In our tests it moved some heavy elements' by next to nothing, and Bi's in Bi₂Se₃ by over half."], "caution": "Some of these results are doubtful; see the notes after them.", "structure": {"cell": {"a": 4.602, "c": 10.811}, "sites": [["La", "2g", 0, 0.5, 0.2653], ["In", "1a", 0, 0, 0], ["Bi", "1c", 0.5, 0.5, 0.5], ["Bi", "1d", 0, 0, 0.5], ["Bi", "2g", 0, 0.5, 0.8256]], "relaxed_in": "r²SCAN+rVV10", "starting_structure": "a calculated one, made by putting other elements into a structure from the Materials Project or the Crystallography Open Database and relaxing it with the learned potential PET-OMat"}, "values": {"sites": {"La": {"Vzz_1e21_V_per_m2": -3.69, "asymmetry": 0.66, "isotope": "139La", "quadrupole_coupling_size_MHz": 18.4, "highest_NQR_line_MHz": 3.76}, "In": {"Vzz_1e21_V_per_m2": -2.82, "asymmetry": 0.0, "isotope": "115In", "quadrupole_coupling_size_MHz": 52.6, "highest_NQR_line_MHz": 8.77}, "Bi1": {"Vzz_1e21_V_per_m2": -81.3, "asymmetry": 0.0, "Vzz_axis": "along c", "isotope": "209Bi", "quadrupole_coupling_size_MHz": 830, "highest_NQR_line_MHz": 138}, "Bi2": {"Vzz_1e21_V_per_m2": -67.6, "asymmetry": 0.0, "Vzz_axis": "along c", "isotope": "209Bi", "quadrupole_coupling_size_MHz": 690, "highest_NQR_line_MHz": 115}, "Bi3": {"Vzz_1e21_V_per_m2": -65.9, "asymmetry": 0.26, "Vzz_axis": "at right angles to c", "isotope": "209Bi", "quadrupole_coupling_size_MHz": 672, "highest_NQR_line_MHz": 111}}}, "ground_state": {"method": "r²SCAN+rVV10", "program": "dft", "energy_above_hull_meV_per_atom": 14, "magnetic_order": "none"}, "notes_on_the_results": {"notes": ["By Löwdin's projections, Bi1's p orbital along the axis of Vzz holds 1.34 electrons, and the two across it 1.00 each on average; Bi2's p orbital along the axis of Vzz holds 1.31 electrons, and the two across it 1.01 each on average; Bi3's p orbital along the axis of Vzz holds 1.37 electrons, and the two across it 1.08 each on average. These counts move charge from anions to cations, so they compare only between sites with like neighbours, and to about 0.03 electron. In our tests such counts followed large changes of a gradient, but not always those of about 10%.", "At La and In, a coarser mesh of k-points may change the gradient by up to a quarter, or by 0.04 × 10²¹ V/m² where it is small.", "The remaining notes are on the crystal's structure and ground state.", "Spin–orbit coupling takes the ground state's density of states at the Fermi level from 0.26 to 0.35 per eV per atom."]}, "run_times": {"this_property": ["r²SCAN+rVV10 single point with electric field gradients, 2 runs (7 atoms, 800 eV cutoff): 40 s (784 k-points) and 55 s (1,690 k-points) on 16 vCPUs (AMD EPYC).", "r²SCAN+rVV10 single point (7 atoms, 384 k-points): 31 s on 4 vCPUs (AMD EPYC).", "Together these used 27 vCPU-minutes."]}}